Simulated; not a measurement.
{"formula": "CrGe2F6", "space_group": "C2/c", "property": "electronic permittivity and Born charges", "method": {"name": "HSE06 perturbation theory, with the ions held, on the structure from r²SCAN+U+rVV10 (U = 1 eV on Cr), in its magnetic order", "program": "dft", "known_error": "In our tests of HSE06 on 15 magnetic insulators, beside four in which it gave no value or didn't finish, the electronic permittivity was typically 6% from the measured one, and no crystal's mean error was much over 10%, except in two compounds of Eu, whose values were 20 and 51% too high, but no tested crystal was made of layers or chains."}, "notes": ["The indices and the reflectance, at normal incidence, hold well below the gap and above the vibrations, and the polarisability is by Clausius and Mossotti's relation. A single permittivity is a mean over directions, and the single index and the reflectance follow from the mean electronic permittivity. The principal indices are listed lowest first, and the birefringence is their spread.", "Tensors have x along a and y in the plane of a and b, and a Born tensor is that of the atom at its site's listed position, with a row for each direction of the field. An element's sites are numbered in the structure's order.", "The structure's stability wasn't tested in HSE06.", "The remaining notes are on the crystal's structure and ground state.", "In our tests on five chlorides and bromides, the gap in r²SCAN with a U was up to 1.5 eV too narrow. We have tested no fluoride, whose gap may be several eV too narrow.", "r²SCAN+U+rVV10 can choose the wrong magnetic order, or give one to a crystal that really has none."], "caution": "The crystal's structure or ground state is in some doubt; see the notes after the results.", "structure": {"cell": {"a": 10.128, "b": 12.084, "c": 5.522, "beta": 119.03}, "sites": [["Cr", "4e", 0, 0.0907, 0.25], ["Ge", "8f", 0.175, 0.3829, 0.6702], ["F", "8f", 0.1126, 0.0788, 0.0401], ["F", "8f", 0.1415, 0.4806, 0.0147], ["F", "8f", 0.2066, 0.1424, 0.5223]], "relaxed_in": "r²SCAN+U+rVV10 (U = 1 eV on Cr)", "starting_structure": "a calculated one from the Alexandria database"}, "values": {"electronic_permittivity": 2.51, "refractive_index": 1.58, "principal_refractive_indices": [1.565, 1.566, 1.617], "birefringence": 0.052, "reflectance_below_the_gap": 0.051, "electronic_polarisability_Å3_per_formula_unit": 11.8, "electronic_permittivity_tensor": [[2.61, 0, 0.01], [0, 2.45, 0], [0.01, 0, 2.45]], "born_charges_e": [{"site": "Cr", "mean": 2.15, "tensor": [[3.05, 0, 0.24], [0, 1.59, 0], [0.2, 0, 1.8]]}, {"site": "Ge", "mean": 2.45, "tensor": [[2.83, -0.12, -0.25], [-0.33, 2.35, 0.17], [-0.23, -0.05, 2.18]]}, {"site": "F1", "mean": -1.18, "tensor": [[-1.64, -0.22, -0.25], [-0.11, -0.7, -0.36], [-0.48, -0.46, -1.19]]}, {"site": "F2", "mean": -1.2, "tensor": [[-0.81, 0.15, 0.24], [0.27, -1.68, -0.75], [0.31, -0.97, -1.11]]}, {"site": "F3", "mean": -1.15, "tensor": [[-1.91, -0.08, 0.14], [0.23, -0.76, -0.29], [0.3, -0.11, -0.79]]}]}, "ground_state": {"method": "r²SCAN+U+rVV10", "program": "dft", "energy_above_hull_meV_per_atom": 202, "magnetic_order": "antiferromagnetic"}, "notes_on_the_results": {"notes": ["The remaining notes are on the crystal's structure and ground state.", "Another structure of this formula, one from Alexandria in space group P-1, lies 71 meV per atom below the crystal."]}, "run_times": {"this_property": ["HSE06 single point (36 atoms, 8 k-points, spin-polarised): 8.1 min on 16 vCPUs (AMD EPYC).", "HSE06 DFPT permittivity and Born charges with their ground state (36 atoms, 8 k-points, further k-points of its own for the field's response, spin-polarised): 17 min on 32 vCPUs (Intel Xeon).", "Together these used 11 vCPU-hours."]}}